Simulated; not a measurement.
{"formula": "PdNpCl6", "space_group": "C2/m", "property": "magnetic ordering temperature, exchange couplings and magnons", "method": {"name": "r²SCAN+rVV10 fit to collinear orders' energies, with a classical Monte Carlo", "program": "The DFT code and UppASD 6.0.2", "known_error": "Our tests had too few crystals with such spins to give its error."}, "notes": ["The couplings are from the energies of collinear orders, with the relaxed crystal held. 16 runs were made, in cells of up to 32 atoms. The k-meshes have 12 to 24 points.", "The Curie–Weiss temperature is much rougher than an ordering temperature, and can have the wrong sign where couplings compete.", "With the same couplings, quantum spins S would have mean-field and Curie–Weiss temperatures (S + 1)/S times as large as these classical ones.", "The remaining notes are on the crystal's structure and ground state.", "A partly filled 5f shell has several states in r²SCAN, and a calculation can end in one that is up to 0.1 eV per atom above the lowest, with another gap and another ranking of the magnetic orders.", "The ground state's moments on neptunium are the spins alone, without the orbital moments that spin–orbit coupling brings. The real moments on neptunium, and their order, may be quite different, or they may vanish.", "r²SCAN puts the filled 5f levels of neptunium too high and the empty ones too low, so the real gap may be much wider than r²SCAN's, as it was by 1.5 to 2 eV in our tests of three dioxides.", "r²SCAN+rVV10 can choose the wrong magnetic order, or give one to a crystal that really has none."], "caution": "Some of these results are doubtful; see the notes after them.", "values": {"neel_temperature_K": null}, "structure": {"cell": {"a": 6.648, "b": 10.507, "c": 7.267, "beta": 122.39}, "sites": [["Pd", "2a", 0, 0, 0], ["Np", "2c", 0, 0, 0.5], ["Cl", "4i", 0.4477, 0, 0.7268], ["Cl", "8j", 0.011, 0.1631, 0.224]], "relaxed_in": "r²SCAN+rVV10", "starting_structure": "a calculated one from the Alexandria database"}, "ground_state": {"method": "r²SCAN+rVV10", "program": "dft", "energy_above_hull_meV_per_atom": 38, "magnetic_order": "antiferromagnetic"}, "notes_on_the_results": {"notes": ["Because of the f moments of Np, none of the figures below is given as a value.", "They are fitted to E = −Σ J e·e over pairs of unit vectors, so a positive J favours parallel spins. There are 5 couplings, out to 8.1 Å, which take in those of longer bonds. Of the couplings, 4 are too small to tell from none, and taken as none. The fit misses the energies by 0.10 meV per spin, where those energies span 2.0 meV per spin. So large a misfit could hide weak couplings that matter, so the results are rough. The spins are Np 3.0 μB, by the orders' net moments. Spin–orbit coupling is left out, and the functional describes the f moments of Np badly, so what follows may be far from the truth.", "The chief couplings in meV, each with the first atom's number of such neighbours and how their spins lie: Np–Np −0.92 (2 at 7.27 Å, opposed).", "All of one atom's couplings add up to: Np +1.85 meV. In such a sum each counts as positive where it favours this order. In the model, parallel spins lie 1.8 meV per spin above this order, with the structure held.", "In the model this order is stable against every small turn, so no spiral, canting or other order lies lower.", "In a classical Monte Carlo (UppASD) it orders at 0.23 K, against 7.1 K in mean field. Its couplings of over a twentieth of the strongest join the spins only into chains. The Monte Carlo's figure then rests on what little holds the order together, and on the shape of the sample that was simulated, so it isn't given as a value. Whether and where the real crystal orders would also depend on quantum fluctuations and on the anisotropy, which is left out. The Curie–Weiss temperature is −7.1 K for these classical spins.", "Magnons, by UppASD's linear spin-wave theory without anisotropy: their band is 1.2 meV wide, and long waves travel at 1.4 km/s in the fastest direction. The long waves' speed in the slowest direction couldn't be settled."]}, "run_times": {"this_property": ["r²SCAN+rVV10 single point, 6 runs (16 atoms, 24 k-points, spin-polarised): 2.4 to 4.5 min each on 4 vCPUs (Intel Xeon), summing to 20 min.", "r²SCAN+rVV10 single point, 10 runs (spin-polarised): from 65 s (16 atoms, 24 k-points) to 3.8 min (32 atoms, 16 k-points) on 16 vCPUs (Intel Xeon), summing to 22 min.", "UppASD, classical Heisenberg Monte Carlo temperature scan with the model's ground state and spin waves (2 spins and 2 couplings per cell, supercells of some thousands of spins): 21 s on 16 vCPUs (AMD EPYC).", "Together these used 7.2 vCPU-hours."]}}